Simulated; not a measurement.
{"step": "SiH3CH2CHCH2* → CH2CHCH2* + SiH3*", "face": "CoSi₂(110)", "about": "Part of a network of reactions for the thermal atomic layer deposition of CoSi2 on itself. The slab was cut from the crystal at rev-vdW-DF2's lattice (a = 5.349 Å), and is 7.6 Å thick, with its lowest 60% of atoms held and Co and Si outermost. In rev-vdW-DF2 its surface energy is 16% above that of the lowest face that was tried, (111), at chemical potentials midway between those of the film's equilibria with its two neighbouring solids. In rev-vdW-DF2's tests of this slab with Cl, CO and an adatom, a finer k-mesh than the energies' moved an energy of adsorption by up to 0.03 eV (1.8%), a wider cell (where the site was the same) by 0.02 eV (1.3%), and more held layers by 0.03 eV (1.8%), where the percentages are of those energies' mean size.", "method": "Plane-wave PAW DFT in our DFT code. rev-vdW-DF2 made the structures and vibrations, from starts that learned potentials proposed, and r²SCAN+rVV10, optB88-vdW and RPBE are single points on those structures. optB88-vdW is close kin to rev-vdW-DF2, so their agreement shows little, and RPBE has no dispersion, so it binds large fragments too weakly. A star marks what is adsorbed. Each fragment is alone in its cell on a clean face, where a film that grows is crowded and rough. Energies are electronic, with no zero-point energy unless they say so. The slab is Co30Si60, with its lowest 54 atoms held, in a cell of 1.21 nm² by 25 Å, with a dipole correction. Its k-mesh is 2×2 shifted for structures and 3×3 shifted for energies, which are extrapolated from a Gaussian smearing of 0.2 eV. Each energy had a search for lower electronic states. rev-vdW-DF2's also tested for a magnet, and the other methods have spin only where it found one. Wavenumbers are with the slab held still, so by the reduced mass the stretch of a bond to one of its atoms is too low, by up to about half where that atom is much the lighter. Reactants and products are each at their lowest found, and apart, from runs that aren't among those timed here. For a metal complex that any cycle doses, a whole silane, H2, O2, O3 and N2O, that is only among the forms in which it lands from the gas. Free molecules and solids were relaxed in rev-vdW-DF2 too, in cells and meshes of their own, and each method has one cutoff for them and the slab. Atoms count as bonded within 1.22 times the sum of their covalent radii plus 0.1 Å, and hollows of different stacking aren't told apart.", "search": "The learned potential PET-MAD began 36 scans and 80 guesses with the bonds half made, and refined the lowest. Another learned potential climbed from 32 copies of the lowest tops. DFT tried 1 of the lowest paths, and a lower one may exist. Moves between sites and conformers are taken to be faster than the step. One calculator jumped between all these structures, which is the likely cause of any warning on its trajectory's energy.", "known_errors": ["Against 15 barriers of small molecules on Ru, Rh, Ir and NiAl, derived from measurements (three are those of functionals that match molecular beams, one of them RPBE), the mean absolute error was 0.41 eV (46% of the mean size) in rev-vdW-DF2, 0.50 (55%) in r²SCAN+rVV10, 0.35 (39%) in optB88-vdW and 0.16 (18%) in RPBE. On average rev-vdW-DF2 put the 7 from the gas 0.56 eV (77%) too low, the 5 splittings on the surface 0.29 eV (31%) too low and the 3 recombinations 0.28 eV (22%) too high. In rev-vdW-DF2, 29 differences between them of over 0.2 eV (0.87 on average) were 58% off, and 86% had the right sign. So rev-vdW-DF2 missed our pass mark (0.2 eV and 25%, with differences under 50% off and 85% right in sign). RPBE met it. Trends between faces are barely tested. No measured case had a halogen, a precursor or a large ligand, or was on Mo or a silicide.", "A random 162 steps were searched again on PET-MAD alone, about three times as hard and from another seed. In rev-vdW-DF2 its top was over 0.1 eV lower (about 14% of a typical barrier) in 24, and that much higher in 11. Only 10 of the lower ones were converged saddles that lead to the products, and those were at most 0.5 eV lower.", "As a test of the program alone, VASP made r²SCAN+rVV10 single points on the same structures for 1099 steps of smaller fragments without spin. Its barriers differed from our DFT code's by a mean 0.004 eV (0.6% of their mean size), and by at most 0.03."], "outcome": "On the lowest proposed path DFT couldn't converge this step's saddle, so the barrier is only an estimate, which may be too high or too low. The top is no stationary point: DFT relaxed it with its reacting coordinates held where PET-MAD's path was highest, and with springs on any other bond within the adsorbate that was about to part. ", "reaction_energy_eV": {"rev-vdW-DF2": -0.55, "r²SCAN+rVV10": -0.84, "optB88-vdW": -0.31, "RPBE": -0.23, "range": "0.61 eV, 126% of their mean size (0.53 eV without RPBE)", "signs": "agree"}, "in_rev-vdW-DF2": {"apart": {"SiH3CH2CHCH2*": "C to 1 Si (×2)", "CH2CHCH2*": "C to 1 Co and 1 Si; C to 1 Co; C to 1 Si", "SiH3*": "Si to 1 Co and 1 Si; H to 1 Co"}, "at_the_top": {"bonds_to_the_slab_Å": {"C1–Si(s)": [1.92], "C4–Co(s)": [2.08], "C4–Si(s)": [2.35], "C6–Co(s)": [2.34], "Si9–Co(s)": [2.55], "Si9–Si(s)": [2.69], "H10–Si(s)": [1.74]}, "own_bonds_Å": {"C1–C4": 1.5, "C4–C6": 1.48, "C6–Si9": 1.98, "Si9–H10": 1.66, "Si9–H11": 1.51, "Si9–H12": 1.49}, "bader_charge_e": -0.85, "bader_charges_e": {"C1": -0.61, "C4": -0.18, "C6": -0.59, "Si9": 2.29}, "work_function_eV": {"clean": 5.09, "with_it": 4.37}, "d_band_centre_of_the_bonded_atoms_when_clean_eV": -1.17, "largest_move_of_a_slab_atom_Å": 0.31, "structure_Å": "C1 0.00 0.00 1.87; H2 -0.80 -0.65 2.24; H3 0.94 -0.20 2.40; C4 -0.33 1.45 1.76; H5 -1.40 1.63 1.60; C6 0.32 2.47 2.60; H7 0.73 2.02 3.53; H8 -0.37 3.29 2.86; Si9 1.94 3.57 2.26; H10 2.20 4.94 1.38; H11 1.75 4.43 3.48; H12 3.26 2.90 2.42; Si(s) 0.35 0.06 -0.01; Co(s) 0.75 2.46 0.30; Si(s) 1.26 4.72 -0.08"}}, "notes": ["SiH3CH2CHCH2* is taken as it lands from the gas, with no full bond from its Si to the slab. A form with one may be much lower, and may be the one in which it lands on another face."], "doubts": ["Some of these results are doubtful; see the notes after them."], "notes_on_the_results": {"doubts": ["On PET-MAD the molecule broke as it landed in 51 of 112 tries, so it probably also has a faster way to split than this one."]}, "run_times": ["a search for a fragment's poses with the learned potential PET-MAD (102 atoms): 862 s on 16 vCPUs (Intel Xeon).", "a search for a step's saddles with the learned potential PET-MAD (102 atoms): 5,873 s on 16 vCPUs (AMD EPYC).", "rev-vdW-DF2 search for a saddle and its ends in our DFT code, with the learned potential PET-MAD choosing the steps, 2 runs (102 atoms): 839 to 11,355 s each on 16 vCPUs (AMD EPYC, Intel Xeon).", "rev-vdW-DF2 relaxation of a slab in our DFT code (90 atoms): 25 s on 16 vCPUs (AMD EPYC).", "rev-vdW-DF2 single point on a slab in our DFT code, with a search for lower electronic states, 3 runs (90 to 102 atoms): 59 to 470 s each on 16 vCPUs (AMD EPYC, Intel Xeon).", "r²SCAN+rVV10 single point on a slab in our DFT code, with a search for lower electronic states, 2 runs (90 to 102 atoms): 132 to 171 s each on 16 vCPUs (AMD EPYC).", "optB88-vdW single point on a slab in our DFT code, with a search for lower electronic states, 2 runs (90 to 102 atoms): 59 to 154 s each on 16 vCPUs (AMD EPYC, Intel Xeon).", "RPBE single point on a slab in our DFT code, with a search for lower electronic states, 2 runs (90 to 102 atoms): 38 to 62 s each on 16 vCPUs (AMD EPYC).", "searches for saddles and their ends with a learned potential, and not DFT (102 atoms): 11 s on one shared H100.", "rev-vdW-DF2 force constants of an adsorbate by finite differences in our DFT code, 2 runs (102 atoms): 409 to 754 s each on 16 vCPUs (AMD EPYC)."]}